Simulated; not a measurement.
{"formula": "Ru2SeS3", "space_group": "P2_1", "property": "core-level shift in X-ray photoemission", "of": {"line": "S 2p", "reference": "2H-TaS₂, in space group 194"}, "method": {"name": "r²SCAN without spin–orbit coupling, with a core electron taken out of one atom in a supercell of 48 atoms, and the valence electrons relaxed (ΔSCF). Our own script subtracts the reference crystal's result", "program": "VASP 6.6.1, with our DFT code and pydefect 0.10.1 for a charged supercell's images", "known_error": "In our tests on 31 lines of mostly covalent crystals with a gap and no oxygen or halogen, it missed the measured shifts by 0.3 eV on average, usually too high, and by about 0.9 in diamond, AlN and ZnS, while in ionic oxides most shifts were about 1 eV too high."}, "notes": ["The hole leaves the supercell charged. The screening part includes a correction of +0.15 eV for its periodic images, with the electrons' permittivity of 14.8 to 15.2 that our DFT code gives in r²SCAN.", "Counted from the valence band's top, as the known error's measurements of such crystals are too, a shift tells as much of that top as of the atom's charge. Counted from the Fermi level, as most spectra are, the line would lie higher by up to that top's real distance from the conduction band. The top is r²SCAN's, whose error differs between kinds of state, so a small shift between two crystals with unlike tops may be the functional's.", "The sites of S are numbered as the structure lists them, and a value without a site is the mean over its atoms.", "A positive shift is a higher binding energy than the reference's. The initial-state part is from the level's depth in the ground state, and the screening part is positive where the hole is screened less well than in the reference. Satellites, vibrations and surfaces are left out.", "The level's depth is from the crystal's own cell, and the screening part from two runs of the supercell with the same settings, with the hole and without. There the hole's atom is a species of its own, and the others may have softer PAW files.", "The reference was calculated at its measured structure."], "structure": {"cell": {"a": 5.72, "b": 5.721, "c": 5.724, "beta": 90.69}, "sites": [["Ru", "2a", -0.0001, 0, 0.2594], ["Ru", "2a", 0.4925, 0.5082, 0.2515], ["Se", "2a", 0.1172, 0.8889, 0.8667], ["S", "2a", 0.1155, 0.6205, 0.3681], ["S", "2a", 0.3869, 0.1188, 0.3642], ["S", "2a", 0.3878, 0.3928, 0.8591]], "relaxed_in": "r²SCAN", "starting_structure": "a calculated one from the Materials Project"}, "values": {"binding_energy_from_the_valence_band_top_eV": 162.09, "binding_energy_shift_eV": 1.28, "initial_state_part_eV": 1.27, "screening_part_eV": 0.01, "binding_energy_from_the_valence_band_top_by_site_eV": {"S1": 162.01, "S2": 162.13, "S3": 162.12}, "binding_energy_shift_by_site_eV": {"S1": 1.2, "S2": 1.32, "S3": 1.31}, "initial_state_part_by_site_eV": {"S1": 1.15, "S2": 1.34, "S3": 1.33}, "screening_part_by_site_eV": {"S1": 0.05, "S2": -0.01, "S3": -0.01}, "counted_from": "the valence band's top", "reference_counted_from": "the Fermi level"}, "ground_state": {"method": "r²SCAN", "program": "our DFT code", "energy_above_hull_meV_per_atom": 25, "magnetic_order": "none"}, "notes_on_the_results": {"notes": ["The remaining notes are on the crystal's structure and ground state.", "At its size, the gap in r²SCAN is typically 20 to 40% too narrow, by our tests, and can be under half the real one."]}, "run_times": {"this_property": ["Our DFT code, r²SCAN DFPT permittivity and Born charges with their ground state (12 atoms, 180 k-points, further k-points of its own for the field's response): 41 s on 16 vCPUs (AMD EPYC).", "pydefect, image-charge correction: 2 s on 4 vCPUs (AMD EPYC).", "Its runs, timed or not, include those on its reference."]}}